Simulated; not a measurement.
{"formula": "HgTe", "space_group": "F-43m", "property": "the optical frequencies, with the atoms that move in each", "method": {"name": "lattice dynamics at Γ, starting from the crystal as relaxed in HSE06", "program": "our DFT code", "run_in": "HSE06", "as_run": ["Our DFT code calculated the vibrations at Γ from displacements in HSE06, for the relaxed crystal. No second code here has checked a metal's vibrations in a hybrid."], "in_general": "The harmonic frequencies at the zone centre of the primitive cell are calculated in the ground state's own method and magnetic order, for a metal or an insulator. They leave out the longitudinal shift, anharmonicity and the rest of the zone, so they can't show that a crystal is stable. Against 15 or more crystals' measurements, r²SCAN's and HSE06's highest frequency was typically 2 or 3% off, more if soft. Our DFT code gives the force constants, or VASP the forces on displaced atoms, from which our own scripts take them. The scripts impose the crystal's symmetry and the acoustic sum rule, and find the modes."}, "notes": ["Our DFT code calculated the vibrations at Γ from displacements in HSE06, for the relaxed crystal. No second code here has checked a metal's vibrations in a hybrid."], "structure": {"cell": {"a": 6.564}, "sites": [["Hg", "4a", 0, 0, 0], ["Te", "4c", 0.25, 0.25, 0.25]], "relaxed_in": "HSE06", "starting_structure": "a measured one from the Crystallography Open Database"}, "values": {"lowest_optical_vibration_at_Γ_in_cm⁻¹": 104, "highest_vibration_at_Γ_without_the_longitudinal_shift_in_cm⁻¹": 104}, "notes_on_the_results": {"notes": ["Optical vibrations at Γ in cm⁻¹: 104 (×3). Its kinetic energy is 61% Te and 39% Hg.", "Each element's frequency in cm⁻¹, if one of its atoms moved in every primitive cell, all in step, with the other atoms held, as a root mean square over sites and directions: Hg 65 and Te 81. The root mean square of all the frequencies at Γ, with the three acoustic ones as zero, is 73 cm⁻¹."]}, "run_times": {"this_calculation": ["Our DFT code, HSE06 finite-difference Γ-point phonons with their ground state (2 atoms, 14×14×14 k-mesh): 2.4 min on 32 vCPUs (AMD EPYC)."]}}